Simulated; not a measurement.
{"material": "amorphous Hf₅₅Nb₄₀Zr₅ oxide", "family": "amorphous high-κ oxides", "design": {"base": "Hf", "second": "Zr", "second_percent": 5, "third": "Nb", "third_percent": 40, "fourth": null, "fourth_percent": 0, "nitrogen": 0}, "nominal_atomic_percent": {"Hf": 17.19, "Nb": 12.5, "O": 68.75, "Zr": 1.56}, "method": "One cell of this glass, which learned potentials quenched from the melt and DFT then relaxed. One cell's values scatter about the glass's. Springs kept the hot anions from pairing. So fast a quench leaves more disorder than a real glass has, and the composition may really crystallise or unmix. VASP then calculated the cells in r²SCAN+rVV10 at one k-point, without spin. A cell counts as relaxed if no force is over 0.15 eV/Å. A learned potential proposes how the ions follow a strain or a field, and directions in which it slides are pinned. That can leave one cell's modulus a fifth too high. The moduli are Voigt's averages, an upper bound. Neighbours are counted within 1.32 times the cation's usual distance to its three nearest anions, and their means are over the cations. The mean bond length averages each kind of bond's median. The formation energy is from the elements' crystals and molecules, whose runs had their own cutoff and k-meshes, with no correction. The electrons' responses are plain r²SCAN's. The spectrum is of independent electrons on a finer mesh, with the empty bands raised by HSE06's shift. Tauc's line is fitted where α is 30,000 to 200,000 per cm, and no gap is given where it ends well below the cells' lowest transitions. The index is at 633 nm, from ε∞ in a finite field, with that spectrum's dispersion.", "check_against_measurements": {"summary": "Against measurements on dense films and bulk glasses of oxides and oxynitrides, this method's mean error, and its root-mean-square error in a change, were: density 1% low and 5% (45 cases); Young's modulus 18% low and 21% (29 cases); index 1% high and 3% (34 cases); dielectric constant κ 3% low and 37% (76 cases); Tauc gap 13% low and 23% (31 cases, and 1 with no value). Over amorphous materials of all sorts, they were 1% high and 2% for 50 bond lengths, and 1% high and 13% for 53 coordination numbers. No formation energy or thermal conductivity was compared.", "properties": {"density": {"bar": "met", "least_change_taken_as_resolved": "12%"}, "Young's modulus": {"bar": "missed, with an error in a change of 21% (23% among films), against a bar of 11% and 64% for predicting no change", "least_change_taken_as_resolved": "26%"}, "refractive index": {"bar": "missed, with an error in a change of 4.1% among films, against a bar of 3.5% and 19% for predicting no change", "least_change_taken_as_resolved": "7%"}, "dielectric constant κ": {"bar": "missed, with an error in a change of 37% (45% among films), against a bar of 15% and 90% for predicting no change", "least_change_taken_as_resolved": "57%"}, "Tauc gap": {"bar": "missed, with an error in a change of 23%, against a bar of 9% and 39% for predicting no change", "least_change_taken_as_resolved": "26%"}, "mean bond length": {"bar": "missed, with an error in a change of 2.7% among films, against a bar of 2% and 22% for predicting no change", "least_change_taken_as_resolved": "4%"}, "mean coordination number": {"bar": "missed, with an error in a change of 13% (15% among films), against a bar of 10% and 69% for predicting no change", "least_change_taken_as_resolved": "17%"}}}, "atoms_in_the_cell": {"Hf": 17, "Nb": 12, "O": 68, "Zr": 2}, "density_g_per_cm3": 7.066, "youngs_modulus_gpa": 90.882, "mean_coordination": 6.129, "mean_bond_length_angstrom": 2.062, "formation_energy_ev_per_atom": -3.337, "bulk_modulus_gpa": 70.254, "shear_modulus_gpa": 35.379, "failures": [], "structure_from_the_learned_potential": {"cubic_cell_side_angstrom": 10.951, "positions_angstrom": {"Hf": [[4.121, 3.496, 9.093], [2.075, 6.984, 3.134], [5.673, 6.807, 3.19], [6.216, 6.956, 10.674], [3.113, 5.185, 5.835], [9.696, 5.477, 10.441], [7.832, 8.932, 8.466], [7.938, 8.072, 4.788], [0.888, 3.487, 4.625], [10.741, 6.445, 6.729], [9.903, 2.848, 1.982], [10.778, 8.469, 1.231], [3.767, 8.811, 0.965], [6.37, 6.257, 6.998], [6.278, 4.11, 0.684], [9.547, 5.796, 3.273], [3.007, 7.027, 8.793]], "Nb": [[8.24, 0.574, 4.428], [1.041, 0.737, 10.883], [1.606, 1.074, 7.3], [4.938, 3.402, 3.749], [4.248, 10.297, 8.448], [2.42, 8.93, 5.544], [1.088, 4.263, 8.435], [7.452, 9.781, 1.16], [7.104, 2.853, 6.935], [5.272, 10.56, 3.847], [0.127, 9.36, 8.123], [7.384, 1.432, 10.377]], "O": [[2.294, 5.648, 1.685], [9.679, 4.818, 1.464], [7.143, 10.913, 2.785], [9.462, 6.669, 5.17], [5.942, 3.166, 5.28], [2.51, 10.211, 7.082], [9.479, 10.024, 8.843], [6.53, 6.45, 5.052], [6.176, 8.773, 3.929], [8.88, 9.88, 4.926], [10.318, 5.369, 8.464], [0.507, 4.375, 10.41], [5.974, 8.427, 1.263], [4.469, 5.81, 7.272], [1.183, 10.886, 9.176], [9.671, 7.851, 7.806], [6.09, 0.249, 0.372], [1.388, 5.55, 4.525], [0.749, 2.407, 8.464], [2.915, 2.479, 10.457], [3.017, 3.482, 4.665], [7.237, 8.233, 6.626], [3.897, 10.095, 4.962], [8.4, 1.867, 5.806], [4.765, 1.513, 3.18], [7.598, 8.601, 10.46], [0.967, 3.165, 2.484], [4.445, 5.35, 4.038], [1.784, 6.055, 7.353], [0.76, 8.274, 6.468], [5.68, 5.888, 1.416], [6.383, 0.42, 5.131], [2.359, 0.711, 1.24], [0.13, 10.847, 6.914], [4.215, 7.47, 10.417], [4.087, 3.37, 1.629], [7.806, 1.963, 8.614], [4.393, 10.364, 2.08], [2.783, 3.684, 7.427], [3.928, 7.715, 2.7], [1.859, 8.343, 1.329], [10.173, 7.285, 10.795], [3.832, 10.211, 10.26], [7.696, 5.419, 10.755], [6.8, 7.098, 8.74], [0.297, 4.288, 6.448], [9.396, 1.325, 3.146], [0.067, 10.335, 0.62], [9.913, 3.906, 3.888], [1.302, 1.78, 5.63], [2.676, 5.045, 9.543], [6.469, 3.781, 2.716], [3.517, 1.126, 8.119], [8.497, 0.086, 0.056], [1.564, 8.952, 3.963], [10.789, 2.081, 0.348], [3.133, 7.251, 5.228], [5.277, 4.916, 9.984], [1.433, 8.184, 9.09], [5.49, 2.83, 7.778], [7.868, 6.794, 3.024], [4.048, 8.477, 7.838], [8.952, 9.068, 1.987], [5.582, 2.439, 10.536], [6.147, 10.284, 8.442], [8.022, 2.767, 0.61], [7.565, 4.623, 7.134], [10.936, 7.097, 2.735]], "Zr": [[4.283, 1.313, 1.031], [2.093, 3.931, 0.913]]}}, "structure_relaxed_by_dft": {"cubic_cell_side_angstrom": 10.84, "positions_angstrom": {"Hf": [[4.086, 3.315, 8.972], [1.891, 6.963, 3.092], [5.528, 6.863, 3.071], [6.011, 6.837, 10.564], [2.997, 5.131, 5.734], [9.536, 5.51, 10.331], [7.829, 8.85, 8.488], [7.857, 8.068, 4.735], [0.792, 3.355, 4.567], [10.586, 6.316, 6.633], [9.789, 2.778, 1.893], [10.477, 8.526, 1.267], [3.546, 8.843, 0.984], [6.193, 6.377, 6.935], [6.214, 4.018, 0.643], [9.384, 5.703, 3.251], [3.033, 6.839, 8.707]], "Nb": [[8.321, 0.627, 4.359], [1.215, 0.709, 10.706], [1.754, 1.12, 7.255], [4.853, 3.413, 3.671], [4.407, 10.167, 8.283], [2.341, 8.902, 5.451], [0.969, 4.128, 8.355], [7.023, 9.668, 1.376], [7.13, 2.955, 6.819], [5.314, 10.638, 3.926], [0.168, 9.21, 8.061], [7.42, 1.364, 10.185]], "O": [[2.181, 5.572, 1.732], [9.64, 4.791, 1.428], [7.108, 0.384, 2.816], [9.269, 6.595, 5.139], [5.854, 3.126, 5.174], [2.743, 10.187, 6.93], [9.468, 9.961, 8.828], [6.2, 6.759, 5.006], [6.379, 8.906, 3.531], [8.896, 9.812, 4.905], [10.097, 5.281, 8.362], [0.443, 4.394, 10.276], [5.753, 8.143, 1.295], [4.325, 5.702, 7.212], [1.363, 10.69, 9.062], [9.586, 7.763, 7.751], [6.081, 0.295, 0.327], [1.176, 5.482, 4.524], [0.692, 2.249, 8.495], [2.826, 2.211, 10.495], [2.896, 3.467, 4.595], [7.198, 8.275, 6.608], [4.053, 9.714, 4.857], [8.399, 2.026, 5.641], [4.477, 1.46, 3.266], [7.284, 8.639, 10.456], [0.983, 3.122, 2.487], [4.389, 5.303, 3.993], [1.71, 5.874, 7.313], [0.778, 8.12, 6.409], [5.525, 5.721, 1.433], [6.446, 0.37, 5.268], [2.59, 0.069, 1.08], [0.31, 10.657, 6.842], [3.982, 7.346, 10.423], [4.028, 3.308, 1.595], [7.856, 2.093, 8.436], [4.773, 10.211, 2.005], [2.647, 3.43, 7.347], [3.737, 7.74, 2.704], [1.668, 8.237, 1.331], [9.935, 7.354, 10.664], [4.043, 9.978, 10.044], [7.573, 5.391, 10.71], [6.826, 7.001, 8.702], [0.181, 4.124, 6.419], [9.625, 1.239, 3.156], [0.092, 10.326, 0.599], [9.723, 3.795, 3.797], [1.336, 1.668, 5.552], [2.639, 4.808, 9.459], [6.425, 3.556, 2.629], [3.631, 1.17, 8.136], [8.413, 0.092, 0.131], [1.464, 9.046, 3.904], [0.094, 2.124, 0.385], [2.936, 7.163, 5.128], [5.183, 4.867, 9.838], [1.481, 8.04, 8.974], [5.487, 2.948, 7.631], [7.695, 6.648, 3.015], [4.21, 8.29, 7.804], [8.664, 9.068, 2.05], [5.522, 2.382, 10.359], [6.297, 10.333, 8.359], [8.019, 2.752, 0.529], [7.451, 4.779, 6.886], [10.668, 7.141, 2.767]], "Zr": [[4.298, 1.247, 1.04], [2.0, 3.889, 0.873]]}}, "run_times": ["melt and quench on the learned potential PET-MAD-S 1.6 (with VASP's single points, to correct its pressure), 6 runs (96 to 103 atoms): 6,189 to 7,467 s each on 4 vCPUs (AMD EPYC).", "r²SCAN+rVV10 relaxation in VASP, 6 runs (96 to 103 atoms): 361 to 1,693 s each on 16 vCPUs (AMD EPYC, Intel Xeon).", "r²SCAN response to a field in VASP, 4 runs (96 to 103 atoms): 2,365 to 3,144 s each on 16 vCPUs (AMD EPYC).", "r²SCAN response to a field in VASP (again, by damped steps, as the Born charges had missed their sum rule) (99 atoms): 2,272 s on 16 vCPUs (Intel Xeon).", "r²SCAN+rVV10 force constants in VASP, 4 runs (96 to 103 atoms): 506 to 964 s each on 16 vCPUs (AMD EPYC, Intel Xeon).", "r²SCAN+rVV10 elastic constants in VASP, 6 runs (96 to 103 atoms): 1,247 to 2,932 s each on 16 vCPUs (AMD EPYC, Intel Xeon).", "HSE06 levels in VASP, 4 runs (96 to 103 atoms): 175 to 349 s each on 16 vCPUs (AMD EPYC, Intel Xeon).", "r²SCAN optical spectrum in VASP, 4 runs (96 to 103 atoms): 988 to 1,386 s each on 16 vCPUs (AMD EPYC, Intel Xeon)."]}